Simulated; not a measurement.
{"formula": "Ag2Cu2O3", "space_group": "I4_1/amd", "property": "surface energy and band edges", "of": {"face": "(1 0 1)", "terminations": ["O, with Ag3Cu at 0.70 Å beneath it as cut", "2 O, with AgCu3 at 0.61 Å beneath it as cut"]}, "method": {"name": "r²SCAN on a slab, with HSE06 for the band edges that are marked so", "program": "dft", "known_error": "Magnets with a gap are untested, and on ten faces of other crystals ionisation energies were on average 0.8 eV too low in r²SCAN and 0.4 eV off in HSE06, and up to 1.7 and 1.1 too low."}, "notes": ["The band edges are the crystal's own, and leave out the face's states in the gap, which either side may hold.", "The moments are sizes, for each element's outermost atoms, however deep those lie. Each is within a sphere whose radius is about 0.4 of its atom's shortest bond, so a change in that bond at the face changes the value by that alone.", "The slab's two sides differ, so its energy and stress are their means, and any pair of numbers is in the order of the terminations.", "The slab's atoms weren't shaken in DFT, so any distortion that orders the orbitals at the face may have been missed. In our tests with a U on six faces whose ions have a choice of orbitals, shaking lowered two surface energies, by 12 and 23%.", "The slab is bare and stoichiometric. A learned potential (PET-OMat) chose its cut and starting positions, from which r²SCAN relaxed it, with its middle held. A reconstruction may have been missed.", "The remaining notes are on the crystal's structure and ground state.", "r²SCAN binds monovalent Cu in oxides too weakly against divalent Cu and the metal, by about 0.1 eV for each Cu atom in our test against measurement. So it makes Cu₂O unstable against CuO and Cu, though the real one is stable.", "r²SCAN can choose the wrong magnetic order, or give one to a crystal that really has none."], "caution": "Some of these results are doubtful; see the notes after them.", "structure": {"origin_choice": 2, "cell": {"a": 5.871, "c": 10.718}, "sites": [["Ag", "8c", 0, 0, 0], ["Cu", "8d", 0, 0, 0.5], ["O", "4b", 0, 0.25, 0.375], ["O", "8e", 0, 0.25, 0.1372]], "relaxed_in": "r²SCAN", "starting_structure": "a measured one from the Crystallography Open Database", "slab": {"atoms": 112, "thickness_A": 20.6, "surface_cell": {"a": 6.8, "b": 10.67, "gamma": 98.8}}}, "values": {"mean_surface_energy_J_per_m2": 0.82, "ionisation_energy_eV": [4.92, 5.58], "electron_affinity_eV": [4.14, 4.79], "ionisation_energy_hse06_eV": [5.69, 6.45], "electron_affinity_hse06_eV": [3.41, 4.17], "empty_surface_states_below_conduction_bottom_eV": 0.45, "mean_tensile_surface_stress_averaged_over_directions_N_per_m": 1.3, "outer_atoms_move_out_from_slab_middle_A": [{"O": {"least": -0.12, "greatest": 0.1}}, {"O": {"least": -0.33, "greatest": -0.04}}], "moment_within_spheres_of_topmost_atoms_μB": [{"Cu": {"least": 0.04, "greatest": 0.48}}, {"Cu": 0.44}], "their_moment_within_spheres_in_the_crystal_μB": [{"Cu": 0.58}, {"Cu": 0.58}]}, "ground_state": {"method": "r²SCAN", "program": "dft", "energy_above_hull_meV_per_atom": 8, "magnetic_order": "antiferromagnetic"}, "notes_on_the_results": {"notes": ["Those differ slightly, which adds to the error of any difference between the runs, and can by itself fail a check.", "The slab was started in the crystal's magnetic order, and no other was tried, but the spins of some Cu atoms near a face turned over.", "The cut breaks 5.6 Cu–O (1.90 to 1.99 Å) and 2.8 Ag–O (2.08 Å) bonds per nm², besides 5.6 Ag–Cu (2.93 to 2.94 Å) and 2.8 Ag–Ag (2.92 Å) contacts, for the two new faces together.", "Another cut of this face, which the learned potential puts about as low or lower, wasn't calculated to the end or failed a check.", "The remaining notes are on the crystal's structure and ground state.", "In its magnetic order, a distortion strains the crystal by up to 1.0% and shifts atoms by up to 0.02 Å, which is averaged out in the structure that is given.", "Without a U, the gap in r²SCAN of a compound with moments on an open d shell can be several times too narrow."]}, "run_times": {"this_property": ["The learned potential PET-OMat, first guess at the structure, which DFT may not use (28 atoms): 12 s on 4 vCPUs (AMD EPYC).", "The learned potential PET-OMat, screening and relaxations of candidate slabs, 4 runs: from 86 s (at most 96 atoms, 1 face) to 5.6 min (at most 148 atoms, 4 faces) on 16 vCPUs (AMD EPYC), summing to 13 min.", "r²SCAN single point, 14 runs (spin-polarised): from 51 s (28 atoms, 112 k-points) to 25 min (112 atoms, 48 k-points, cell with vacuum) on 16 vCPUs (Intel Xeon), summing to 1.7 h.", "r²SCAN single point, 3 runs (spin-polarised): from 1.8 min (28 atoms, 105 k-points) to 3.2 min (56 atoms, 20 k-points, cell with vacuum) on 4 vCPUs, summing to 6.8 min.", "r²SCAN single point, 2 runs (84 atoms, spin-polarised, cell with vacuum): 10 s (15 k-points) and 19 s (48 k-points) on one H100 GPU.", "r²SCAN single point (112 atoms, 48 k-points, spin-polarised, cell with vacuum): 11 min on 32 vCPUs (Intel Xeon).", "r²SCAN relaxation in a fixed cell (84 atoms, 12 k-points, spin-polarised, cell with vacuum, 5 steps): 12 s on one H100 GPU.", "r²SCAN relaxation in a fixed cell, 6 runs (spin-polarised, cell with vacuum): from 80 s (56 atoms, 12 k-points, 6 steps) to 14 min (112 atoms, 12 k-points, 7 steps) on 16 vCPUs, summing to 34 min.", "r²SCAN relaxation in a fixed cell (112 atoms, 24 k-points, spin-polarised, cell with vacuum, 5 steps): 10 min on 32 vCPUs (Intel Xeon).", "HSE06 single point with band energies (28 atoms, 3×3×3 k-mesh, bands at 1 k-point, spin-polarised): 44 s on 32 vCPUs (AMD EPYC).", "r²SCAN single point with band energies (28 atoms, 3×3×3 k-mesh, bands at 1 k-point, spin-polarised): 41 s on 4 vCPUs (Intel Xeon).", "r²SCAN single point with band energies, 4 runs (spin-polarised): from 22 s (28 atoms, 64 k-points, bands at 1 k-point) to 13 min (112 atoms, 15 k-points, bands at 17 k-points, cell with vacuum) on 16 vCPUs (Intel Xeon), summing to 33 min.", "HSE06 single point, with its SCF unconverged (84 atoms, 6 k-points, spin-polarised, cell with vacuum): 36 min on 32 vCPUs (Intel Xeon).", "HSE06 single point, unfinished (84 atoms, 6 k-points, spin-polarised, cell with vacuum): 20 h on 32 vCPUs (Intel Xeon).", "r²SCAN relaxation in a fixed cell, with its SCF unconverged (84 atoms, 12 k-points, spin-polarised, cell with vacuum, 6 steps): 3.6 h on 16 vCPUs (Intel Xeon).", "r²SCAN relaxation in a fixed cell (84 atoms, 12 k-points, spin-polarised, cell with vacuum, 25 steps): 55 min on one H100 GPU.", "HSE06 single point, 3 runs (spin-polarised, cell with vacuum): from 8.5 min (56 atoms, 4 k-points) to 32 min (84 atoms, 6 k-points) on 16 vCPUs (Intel Xeon), summing to 52 min.", "Together these used 791 vCPU-hours and 56 min of an H100.", "These runs were for 4 cuts of its faces together."]}}